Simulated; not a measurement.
{"pair": "Mg–Mg", "atomic_numbers": [12, 12], "series": ["Short-range repulsion between Mg and another atom", "Short-range repulsion between two atoms of one element"], "about": "The energy of two neutral atoms as they're pushed together, over that of the separate atoms in the same method. It sets how an ion scatters and slows in plasma etching, sputtering and implantation. Each value is that of the lowest electronic state found with the nuclei at rest. A real collision can be too fast to stay in that state, and can eject electrons, and in a solid the neighbours change the last few eV.", "method": "All-electron calculations in PySCF, spin-unrestricted, with scalar relativity (spin-free X2C), Gaussian nuclei, density fitting and no spin–orbit coupling. The basis is Dyall's uncontracted all-electron triple-zeta one, to which we added even-tempered diffuse functions, and d and f functions in its gaps. It has no counterpoise correction. Of the functionals, r²SCAN is the main one, and only ωB97M-V has a term for dispersion.", "search": "At each distance r²SCAN searched the spins and the numbers of filled σ, π, δ and φ orbitals, in the like double-zeta basis, with real orbitals and the symmetry C2v. It moved one electron at a time, tried the neighbouring distances' configurations and orbitals, and tried opposite spins on the two atoms. The other methods ranked up to twelve of its configurations within 2 eV of its lowest, in that basis. Its own lowest few and each of theirs were then run in the triple-zeta basis, where each method gives its lowest. They all start from r²SCAN's orbitals, so they can miss a state that it puts higher or lacks, as where Hartree–Fock would part the two spins further, or slide into another of the same symmetry. No solution's stability was tested, so one may be a saddle point, and too high. For each free atom, up to eight within 2 eV were run in every method. A d-block atom was also run from every high-spin filling of its s and d orbitals, and of their hybrids. Under about 100 eV, Hartree–Fock then made a like search of its own for the pair, and gives the lower of its two results. MP2 and CCSD(T) weren't run on that search's states.", "correlated_methods": "CCSD(T) is unrestricted MP2 in the triple-zeta basis, plus the difference between CCSD(T) and MP2 in the double-zeta one, without its highest empty orbitals. For the pair it's the lowest over the configurations that are lowest in r²SCAN, ωB97M-V or MP2. A run with an amplitude over 0.6 has broken down, and isn't counted, for the pair or for an atom. CCSD(T) also needs the same Hartree–Fock determinant in both bases. So under 100 eV it isn't given where a jump in the difference between their MP2 correlation energies suggests otherwise, as at about 0.2% of points. MP2 and CCSD(T) correlate all 24 electrons.", "formulas": "ZBL, Kr–C and Molière aren't calculations of this pair. They're the general screened Coulomb formulas that simulators of sputtering and implantation use, with the last two on Firsov's screening length, as in SDTrimSP's manual (Mutzke et al., report IPP 2019-02).", "numerical_checks": "A sample of 89 pairs was searched again, about twice as widely. Atoms with open d shells are the hardest to search, and there is one such atom in 39 of those pairs, and two in 14. Of the sample's 1845 distances, the second search was over 0.05 eV lower at 5 (at worst by 0.08 eV, for Mg–La at 2.2 Å, or 4% of its energy of 2.11 eV), and the first at 4 (at worst by 0.12 eV, for Br–Zr at 2 Å, or 7.1% of its energy of -1.67 eV). At 24 test geometries of 12 pairs, a much finer grid, exact integrals on the same density, and dropping fewer nearly dependent functions each moved r²SCAN's repulsion by at most 0.004 eV, and at most 0.7%.", "lab_check": "This sort of pair hasn't been checked against measurements, which we have only for pairs of noble gases. Pairs of noble gases missed our check against 26 curves of 14 pairs, which were fitted to the scattering of fast beams between 1954 and 1974, and mostly come from one review (Leonas, Sov. Phys. Usp. 15, 266 (1973)). At the middles of those curves, from 0.4 to 78 eV, r²SCAN's closest approach is off by a mean 5.4% (the mark was 5%, the signed mean is +3.7% and the worst 13%), CCSD(T)'s by 5.4% and the ZBL formula's by 9.7%. In its changes between pairs, of a mean 0.61 Å, r²SCAN is off by 21% (the mark was a third), with the right sign in 219 of the 222 over 0.1 Å.", "free_atoms_in_r²SCAN": {"Mg": {"spin": 0, "highest_filled_level_eV": -4.82}}, "energies_eV": [{"distance_Å": 0.1, "r²SCAN": 10771.6, "LDA": 10760.4, "PBE0": 10771.2, "ωB97M-V": 10774.5, "Hartree–Fock": 10782.4, "MP2": 10772.8, "CCSD(T)": 10774.6, "ZBL": 10307.1, "Kr–C": 10756.4, "Molière": 10266.2}, {"distance_Å": 0.125, "r²SCAN": 7567.3, "LDA": 7555.8, "PBE0": 7566.6, "ωB97M-V": 7569.6, "Hartree–Fock": 7578.8, "MP2": 7568.5, "CCSD(T)": 7570.1, "ZBL": 7180.8, "Kr–C": 7523.9, "Molière": 7195.4}, {"distance_Å": 0.15, "r²SCAN": 5596.6, "LDA": 5585.3, "PBE0": 5595.9, "ωB97M-V": 5598.8, "Hartree–Fock": 5607.7, "MP2": 5598.5, "CCSD(T)": 5599.9, "ZBL": 5250.5, "Kr–C": 5529.6, "Molière": 5295.8}, {"distance_Å": 0.2, "r²SCAN": 3345.8, "LDA": 3336.3, "PBE0": 3345.4, "ωB97M-V": 3347.9, "Hartree–Fock": 3355.5, "MP2": 3348.6, "CCSD(T)": 3349.5, "ZBL": 3081.7, "Kr–C": 3292.6, "Molière": 3164.6}, {"distance_Å": 0.25, "r²SCAN": 2125.3, "LDA": 2117.6, "PBE0": 2124.8, "ωB97M-V": 2126.8, "Hartree–Fock": 2132.2, "MP2": 2127.2, "CCSD(T)": 2127.7, "ZBL": 1961.0, "Kr–C": 2134.3, "Molière": 2067.6}, {"distance_Å": 0.3, "r²SCAN": 1408.4, "LDA": 1402.1, "PBE0": 1407.8, "ωB97M-V": 1409.5, "Hartree–Fock": 1413.2, "MP2": 1409.5, "CCSD(T)": 1409.8, "ZBL": 1316.6, "Kr–C": 1461.9, "Molière": 1436.4}, {"distance_Å": 0.35, "r²SCAN": 971.8, "LDA": 966.4, "PBE0": 971.1, "ωB97M-V": 972.5, "Hartree–Fock": 975.2, "MP2": 972.4, "CCSD(T)": 972.6, "ZBL": 919.4, "Kr–C": 1040.9, "Molière": 1043.6}, {"distance_Å": 0.4, "r²SCAN": 697.6, "LDA": 692.8, "PBE0": 696.9, "ωB97M-V": 698.2, "Hartree–Fock": 700.3, "MP2": 698.0, "CCSD(T)": 698.1, "ZBL": 661.9, "Kr–C": 762.8, "Molière": 784.1}, {"distance_Å": 0.45, "r²SCAN": 520.8, "LDA": 516.4, "PBE0": 520.0, "ωB97M-V": 521.2, "Hartree–Fock": 523.1, "MP2": 521.1, "CCSD(T)": 521.1, "ZBL": 488.5, "Kr–C": 571.8, "Molière": 604.4}, {"distance_Å": 0.5, "r²SCAN": 404.2, "LDA": 400.1, "PBE0": 403.4, "ωB97M-V": 404.5, "Hartree–Fock": 406.3, "MP2": 404.5, "CCSD(T)": 404.5, "ZBL": 367.9, "Kr–C": 436.4, "Molière": 475.1}, {"distance_Å": 0.6, "r²SCAN": 266.7, "LDA": 263.2, "PBE0": 266.8, "ωB97M-V": 267.7, "Hartree–Fock": 270.6, "MP2": 267.9, "CCSD(T)": 268.0, "ZBL": 219.3, "Kr–C": 265.6, "Molière": 306.5}, {"distance_Å": 0.7, "r²SCAN": 162.5, "LDA": 160.3, "PBE0": 162.3, "ωB97M-V": 163.2, "Hartree–Fock": 164.3, "MP2": 162.8, "CCSD(T)": 163.0, "ZBL": 137.4, "Kr–C": 169.3, "Molière": 205.7}, {"distance_Å": 0.8, "r²SCAN": 98.09, "LDA": 96.72, "PBE0": 98.13, "ωB97M-V": 98.94, "Hartree–Fock": 99.17, "MP2": 98.28, "CCSD(T)": 98.44, "ZBL": 89.5, "Kr–C": 111.8, "Molière": 141.8}, {"distance_Å": 0.9, "r²SCAN": 61.5, "LDA": 60.6, "PBE0": 61.69, "ωB97M-V": 62.42, "Hartree–Fock": 62.35, "MP2": 61.75, "CCSD(T)": 61.87, "ZBL": 60.02, "Kr–C": 75.98, "Molière": 99.59}, {"distance_Å": 1.0, "r²SCAN": 40.46, "LDA": 39.86, "PBE0": 40.72, "ωB97M-V": 41.41, "Hartree–Fock": 41.22, "MP2": 40.78, "CCSD(T)": 40.89, "ZBL": 41.2, "Kr–C": 52.86, "Molière": 70.92}, {"distance_Å": 1.1, "r²SCAN": 28.01, "LDA": 27.63, "PBE0": 28.32, "ωB97M-V": 28.99, "Hartree–Fock": 28.75, "MP2": 28.41, "CCSD(T)": 28.5, "ZBL": 28.83, "Kr–C": 37.48, "Molière": 51.05}, {"distance_Å": 1.2, "r²SCAN": 20.37, "LDA": 20.14, "PBE0": 20.7, "ωB97M-V": 21.35, "Hartree–Fock": 21.1, "MP2": 20.82, "CCSD(T)": 20.9, "ZBL": 20.51, "Kr–C": 26.99, "Molière": 37.06}, {"distance_Å": 1.3, "r²SCAN": 15.45, "LDA": 15.27, "PBE0": 15.78, "ωB97M-V": 16.37, "Hartree–Fock": 16.16, "MP2": 15.93, "CCSD(T)": 15.99, "ZBL": 14.79, "Kr–C": 19.69, "Molière": 27.11}, {"distance_Å": 1.4, "r²SCAN": 12.04, "LDA": 11.9, "PBE0": 12.34, "ωB97M-V": 12.9, "Hartree–Fock": 12.79, "MP2": 12.51, "CCSD(T)": 12.57, "ZBL": 10.81, "Kr–C": 14.51, "Molière": 19.94}, {"distance_Å": 1.5, "r²SCAN": 9.527, "LDA": 9.431, "PBE0": 9.806, "ωB97M-V": 10.36, "Hartree–Fock": 10.24, "MP2": 10.0, "CCSD(T)": 10.07, "ZBL": 7.99, "Kr–C": 10.79, "Molière": 14.75}, {"distance_Å": 1.6, "r²SCAN": 7.594, "LDA": 7.527, "PBE0": 7.848, "ωB97M-V": 8.407, "Hartree–Fock": 8.27, "MP2": 8.069, "CCSD(T)": 8.145, "ZBL": 5.97, "Kr–C": 8.081, "Molière": 10.95}, {"distance_Å": 1.8, "r²SCAN": 4.828, "LDA": 4.816, "PBE0": 5.047, "ωB97M-V": 5.574, "Hartree–Fock": 5.405, "MP2": 5.31, "CCSD(T)": 5.388, "ZBL": 3.431, "Kr–C": 4.611, "Molière": 6.114}, {"distance_Å": 2.0, "r²SCAN": 3.051, "LDA": 2.878, "PBE0": 3.268, "ωB97M-V": 3.465, "Hartree–Fock": 3.534, "MP2": 3.416, "CCSD(T)": 3.36, "ZBL": 2.042, "Kr–C": 2.677, "Molière": 3.455}, {"distance_Å": 2.2, "r²SCAN": 1.883, "LDA": 1.564, "PBE0": 1.9, "ωB97M-V": 2.096, "Hartree–Fock": 2.377, "MP2": 2.036, "CCSD(T)": 1.99, "ZBL": 1.253, "Kr–C": 1.575, "Molière": 1.972}, {"distance_Å": 2.4, "r²SCAN": 0.996, "LDA": 0.753, "PBE0": 1.025, "ωB97M-V": 1.236, "Hartree–Fock": 1.444, "MP2": 1.168, "CCSD(T)": 1.132, "ZBL": 0.789, "Kr–C": 0.936, "Molière": 1.135}, {"distance_Å": 2.6, "r²SCAN": 0.461, "LDA": 0.275, "PBE0": 0.496, "ωB97M-V": 0.707, "Hartree–Fock": 0.87, "MP2": 0.641, "CCSD(T)": 0.616, "ZBL": 0.508, "Kr–C": 0.56, "Molière": 0.658}, {"distance_Å": 2.8, "r²SCAN": 0.153, "LDA": 0.008, "PBE0": 0.189, "ωB97M-V": 0.387, "Hartree–Fock": 0.537, "MP2": 0.331, "CCSD(T)": 0.316, "ZBL": 0.333, "Kr–C": 0.338, "Molière": 0.383}, {"distance_Å": 3.0, "r²SCAN": -0.012, "LDA": -0.13, "PBE0": 0.02, "ωB97M-V": 0.195, "Hartree–Fock": 0.348, "MP2": 0.153, "CCSD(T)": 0.148, "ZBL": 0.222, "Kr–C": 0.205, "Molière": 0.225}, {"distance_Å": 3.25, "r²SCAN": -0.103, "LDA": -0.197, "PBE0": -0.078, "ωB97M-V": 0.062, "Hartree–Fock": 0.219, "MP2": 0.038, "CCSD(T)": 0.041, "ZBL": 0.136, "Kr–C": 0.11, "Molière": 0.116}], "closest_approach": {"about": "The turning point of a head-on collision with that energy in the centre-of-mass frame, by interpolating each method's energies.", "values": [{"energy_eV": 1, "distance_Å": {"r²SCAN": 2.399, "LDA": 2.327, "PBE0": 2.407, "ωB97M-V": 2.477, "Hartree–Fock": 2.544, "MP2": 2.453, "CCSD(T)": 2.442, "ZBL": 2.296, "Kr–C": 2.374, "Molière": 2.446}, "formulas'_errors_in_%_of_r²SCAN's_distance": {"ZBL": -4.3, "Kr–C": -1.0, "Molière": 2.0}, "of_the_methods_but_Hartree–Fock": {"spread_in_%_of_r²SCAN's_distance": 6.3, "against_ZBL": "all stop the atoms farther apart"}}, {"energy_eV": 3, "distance_Å": {"r²SCAN": 2.007, "LDA": 1.985, "PBE0": 2.035, "ωB97M-V": 2.059, "Hartree–Fock": 2.084, "MP2": 2.053, "CCSD(T)": 2.045, "ZBL": 1.851, "Kr–C": 1.958, "Molière": 2.05}, "formulas'_errors_in_%_of_r²SCAN's_distance": {"ZBL": -7.8, "Kr–C": -2.5, "Molière": 2.1}, "of_the_methods_but_Hartree–Fock": {"spread_in_%_of_r²SCAN's_distance": 3.7, "against_ZBL": "all stop the atoms farther apart"}}, {"energy_eV": 10, "distance_Å": {"r²SCAN": 1.479, "LDA": 1.474, "PBE0": 1.491, "ωB97M-V": 1.517, "Hartree–Fock": 1.511, "MP2": 1.5, "CCSD(T)": 1.503, "ZBL": 1.425, "Kr–C": 1.526, "Molière": 1.631}, "formulas'_errors_in_%_of_r²SCAN's_distance": {"ZBL": -3.6, "Kr–C": 3.2, "Molière": 10.3}, "of_the_methods_but_Hartree–Fock": {"spread_in_%_of_r²SCAN's_distance": 2.9, "against_ZBL": "all stop the atoms farther apart"}}, {"energy_eV": 30, "distance_Å": {"r²SCAN": 1.08, "LDA": 1.076, "PBE0": 1.083, "ωB97M-V": 1.09, "Hartree–Fock": 1.087, "MP2": 1.084, "CCSD(T)": 1.085, "ZBL": 1.089, "Kr–C": 1.167, "Molière": 1.267}, "formulas'_errors_in_%_of_r²SCAN's_distance": {"ZBL": 0.8, "Kr–C": 8.1, "Molière": 17.3}, "of_the_methods_but_Hartree–Fock": {"spread_in_%_of_r²SCAN's_distance": 1.2, "against_ZBL": "they disagree on the sign"}}, {"energy_eV": 100, "distance_Å": {"r²SCAN": 0.796, "LDA": 0.793, "PBE0": 0.796, "ωB97M-V": 0.798, "Hartree–Fock": 0.798, "MP2": 0.796, "CCSD(T)": 0.797, "ZBL": 0.773, "Kr–C": 0.828, "Molière": 0.899}, "formulas'_errors_in_%_of_r²SCAN's_distance": {"ZBL": -2.8, "Kr–C": 4.0, "Molière": 12.9}, "of_the_methods_but_Hartree–Fock": {"spread_in_%_of_r²SCAN's_distance": 0.6, "against_ZBL": "all stop the atoms farther apart"}}, {"energy_eV": 300, "distance_Å": {"r²SCAN": 0.572, "LDA": 0.569, "PBE0": 0.572, "ωB97M-V": 0.573, "Hartree–Fock": 0.575, "MP2": 0.573, "CCSD(T)": 0.573, "ZBL": 0.538, "Kr–C": 0.575, "Molière": 0.605}, "formulas'_errors_in_%_of_r²SCAN's_distance": {"ZBL": -6.0, "Kr–C": 0.4, "Molière": 5.7}, "of_the_methods_but_Hartree–Fock": {"spread_in_%_of_r²SCAN's_distance": 0.7, "against_ZBL": "all stop the atoms farther apart"}}, {"energy_eV": 1000, "distance_Å": {"r²SCAN": 0.3459, "LDA": 0.3452, "PBE0": 0.3458, "ωB97M-V": 0.346, "Hartree–Fock": 0.3464, "MP2": 0.346, "CCSD(T)": 0.346, "ZBL": 0.3379, "Kr–C": 0.3562, "Molière": 0.3571}, "formulas'_errors_in_%_of_r²SCAN's_distance": {"ZBL": -2.3, "Kr–C": 3.0, "Molière": 3.2}, "of_the_methods_but_Hartree–Fock": {"spread_in_%_of_r²SCAN's_distance": 0.3, "against_ZBL": "all stop the atoms farther apart"}}, {"energy_eV": 3000, "distance_Å": {"r²SCAN": 0.2116, "LDA": 0.2112, "PBE0": 0.2115, "ωB97M-V": 0.2116, "Hartree–Fock": 0.2119, "MP2": 0.2116, "CCSD(T)": 0.2117, "ZBL": 0.2028, "Kr–C": 0.2101, "Molière": 0.2058}, "formulas'_errors_in_%_of_r²SCAN's_distance": {"ZBL": -4.1, "Kr–C": -0.7, "Molière": -2.7}, "of_the_methods_but_Hartree–Fock": {"spread_in_%_of_r²SCAN's_distance": 0.2, "against_ZBL": "all stop the atoms farther apart"}}]}, "momentum_transfer_cross_section": {"about": "The classical scattering integral of 1 − cos θ over the impact area, at that energy in the centre-of-mass frame, by our own quadrature. A calculated curve counts only where it's positive, so the pair's attraction is left out. The nuclear stopping is the energy that the moving atom loses to one at rest, integrated over the impact area, and so is that area times half its loss in a head-on collision. It's for the elements' mean masses, and leaves out electronic stopping.", "values": [{"energy_eV": 100, "area_Å²": {"r²SCAN": 2.39, "LDA": 2.37, "PBE0": 2.39, "ωB97M-V": 2.41, "Hartree–Fock": 2.4, "MP2": 2.39, "CCSD(T)": 2.39, "ZBL": 2.35, "Kr–C": 2.71, "Molière": 3.21}, "formulas'_errors_in_%_of_r²SCAN's_area": {"ZBL": -1.4, "Kr–C": 13.4, "Molière": 34.5}, "nuclear_stopping": {"Mg on Mg": {"energy_in_the_laboratory_eV": 200, "eV_Å²": {"r²SCAN": 239.0, "ZBL": 235.0}}}}, {"energy_eV": 300, "area_Å²": {"r²SCAN": 1.33, "LDA": 1.32, "PBE0": 1.33, "ωB97M-V": 1.33, "Hartree–Fock": 1.34, "MP2": 1.33, "CCSD(T)": 1.33, "ZBL": 1.19, "Kr–C": 1.36, "Molière": 1.57}, "formulas'_errors_in_%_of_r²SCAN's_area": {"ZBL": -10.2, "Kr–C": 2.8, "Molière": 18.2}, "nuclear_stopping": {"Mg on Mg": {"energy_in_the_laboratory_eV": 600, "eV_Å²": {"r²SCAN": 398.0, "ZBL": 357.0}}}}, {"energy_eV": 1000, "area_Å²": {"r²SCAN": 0.533, "LDA": 0.53, "PBE0": 0.533, "ωB97M-V": 0.534, "Hartree–Fock": 0.536, "MP2": 0.534, "CCSD(T)": 0.534, "ZBL": 0.501, "Kr–C": 0.565, "Molière": 0.596}, "formulas'_errors_in_%_of_r²SCAN's_area": {"ZBL": -6.1, "Kr–C": 5.9, "Molière": 11.6}, "nuclear_stopping": {"Mg on Mg": {"energy_in_the_laboratory_eV": 2000, "eV_Å²": {"r²SCAN": 533.0, "ZBL": 501.0}}}}, {"energy_eV": 3000, "area_Å²": {"r²SCAN": 0.212, "LDA": 0.211, "PBE0": 0.212, "ωB97M-V": 0.212, "Hartree–Fock": 0.212, "MP2": 0.212, "CCSD(T)": 0.212, "ZBL": 0.198, "Kr–C": 0.216, "Molière": 0.213}, "formulas'_errors_in_%_of_r²SCAN's_area": {"ZBL": -6.7, "Kr–C": 2.1, "Molière": 0.6}, "nuclear_stopping": {"Mg on Mg": {"energy_in_the_laboratory_eV": 6000, "eV_Å²": {"r²SCAN": 635.0, "ZBL": 593.0}}}}]}, "electronic_states": {"about": "In r²SCAN. The screening is the energy as a share of the bare nuclei's repulsion. The spin is the excess of electrons with one spin over those with the other, or 2S. Where S² is well over S(S + 1), the determinant mixes several spin states, and its spin needn't be the true ground state's. Other methods' spins are given where their lowest configuration's differs. A dipole is positive if the second atom's end is. The next configuration's energy is over the lowest's, and is given only where one that was run lies within 1 eV. It has to differ in its numbers of σ, π, δ or φ electrons, or of doubly filled orbitals.", "values": [{"distance_Å": 0.1, "screening": 0.519, "electrons": "12 σ, 12 π", "spin": 0, "S²": 0.0, "highest_filled_level_eV": -1.32, "spin_in_other_methods": {"Hartree–Fock": 2}, "next_configuration_eV": 0.69, "starts_tried": 9}, {"distance_Å": 0.125, "screening": 0.456, "electrons": "12 σ, 12 π", "spin": 0, "S²": 0.0, "highest_filled_level_eV": -2.49, "starts_tried": 7}, {"distance_Å": 0.15, "screening": 0.405, "electrons": "12 σ, 12 π", "spin": 0, "S²": 0.0, "highest_filled_level_eV": -4.88, "starts_tried": 5}, {"distance_Å": 0.2, "screening": 0.323, "electrons": "12 σ, 12 π", "spin": 0, "S²": 0.0, "highest_filled_level_eV": -11.19, "starts_tried": 5}, {"distance_Å": 0.25, "screening": 0.256, "electrons": "12 σ, 12 π", "spin": 0, "S²": 0.0, "highest_filled_level_eV": -10.11, "starts_tried": 5}, {"distance_Å": 0.3, "screening": 0.204, "electrons": "12 σ, 12 π", "spin": 0, "S²": 0.0, "highest_filled_level_eV": -9.07, "starts_tried": 5}, {"distance_Å": 0.35, "screening": 0.164, "electrons": "12 σ, 12 π", "spin": 0, "S²": 0.0, "highest_filled_level_eV": -8.25, "starts_tried": 5}, {"distance_Å": 0.4, "screening": 0.135, "electrons": "12 σ, 12 π", "spin": 0, "S²": 0.0, "highest_filled_level_eV": -7.54, "starts_tried": 5}, {"distance_Å": 0.45, "screening": 0.113, "electrons": "12 σ, 12 π", "spin": 0, "S²": 0.0, "highest_filled_level_eV": -6.96, "starts_tried": 8}, {"distance_Å": 0.5, "screening": 0.0975, "electrons": "12 σ, 12 π", "spin": 0, "S²": 0.0, "highest_filled_level_eV": -6.5, "starts_tried": 8}, {"distance_Å": 0.6, "screening": 0.0772, "electrons": "14 σ, 10 π", "spin": 2, "S²": 2.04, "highest_filled_level_eV": -5.49, "next_configuration_eV": 0.55, "starts_tried": 13}, {"distance_Å": 0.7, "screening": 0.0549, "electrons": "14 σ, 10 π", "spin": 2, "S²": 2.01, "highest_filled_level_eV": -4.45, "starts_tried": 13}, {"distance_Å": 0.8, "screening": 0.0378, "electrons": "14 σ, 10 π", "spin": 2, "S²": 2.01, "highest_filled_level_eV": -4.22, "next_configuration_eV": 0.58, "starts_tried": 12}, {"distance_Å": 0.9, "screening": 0.0267, "electrons": "14 σ, 10 π", "spin": 2, "S²": 2.01, "highest_filled_level_eV": -4.12, "next_configuration_eV": 0.34, "starts_tried": 11}, {"distance_Å": 1.0, "screening": 0.0195, "electrons": "14 σ, 10 π", "spin": 2, "S²": 2.01, "highest_filled_level_eV": -4.07, "next_configuration_eV": 0.22, "starts_tried": 11}, {"distance_Å": 1.1, "screening": 0.0149, "electrons": "14 σ, 10 π", "spin": 2, "S²": 2.02, "highest_filled_level_eV": -4.03, "next_configuration_eV": 0.15, "starts_tried": 14}, {"distance_Å": 1.2, "screening": 0.0118, "electrons": "14 σ, 10 π", "spin": 2, "S²": 2.02, "highest_filled_level_eV": -3.98, "next_configuration_eV": 0.09, "starts_tried": 14}, {"distance_Å": 1.3, "screening": 0.00969, "electrons": "14 σ, 10 π", "spin": 2, "S²": 2.02, "highest_filled_level_eV": -3.92, "next_configuration_eV": 0.02, "starts_tried": 14}, {"distance_Å": 1.4, "screening": 0.00813, "electrons": "15 σ, 9 π", "spin": 2, "S²": 2.02, "highest_filled_level_eV": -4.14, "next_configuration_eV": 0.07, "starts_tried": 14}, {"distance_Å": 1.5, "screening": 0.00689, "electrons": "15 σ, 9 π", "spin": 2, "S²": 2.02, "highest_filled_level_eV": -4.06, "next_configuration_eV": 0.19, "starts_tried": 14}, {"distance_Å": 1.6, "screening": 0.00586, "electrons": "15 σ, 9 π", "spin": 2, "S²": 2.02, "highest_filled_level_eV": -3.93, "next_configuration_eV": 0.34, "starts_tried": 14}, {"distance_Å": 1.8, "screening": 0.00419, "electrons": "15 σ, 9 π", "spin": 2, "S²": 2.02, "highest_filled_level_eV": -3.65, "spin_in_other_methods": {"ωB97M-V": 0}, "next_configuration_eV": 0.59, "starts_tried": 15}, {"distance_Å": 2.0, "screening": 0.00294, "electrons": "15 σ, 9 π", "spin": 2, "S²": 2.03, "highest_filled_level_eV": -3.4, "spin_in_other_methods": {"LDA": 0, "ωB97M-V": 0, "MP2": 0, "CCSD(T)": 0}, "next_configuration_eV": 0.24, "starts_tried": 14}, {"distance_Å": 2.2, "screening": 0.002, "electrons": "16 σ, 8 π", "spin": 0, "S²": 0.0, "highest_filled_level_eV": -3.6, "spin_in_other_methods": {"Hartree–Fock": 2}, "next_configuration_eV": 0.09, "starts_tried": 13}, {"distance_Å": 2.4, "screening": 0.00115, "electrons": "16 σ, 8 π", "spin": 0, "S²": 0.0, "highest_filled_level_eV": -3.68, "next_configuration_eV": 0.39, "starts_tried": 9}, {"distance_Å": 2.6, "screening": 0.000578, "electrons": "16 σ, 8 π", "spin": 0, "S²": 0.0, "highest_filled_level_eV": -3.77, "next_configuration_eV": 0.67, "starts_tried": 8}, {"distance_Å": 2.8, "screening": 0.000207, "electrons": "16 σ, 8 π", "spin": 0, "S²": 0.0, "highest_filled_level_eV": -3.87, "next_configuration_eV": 0.93, "starts_tried": 8}, {"distance_Å": 3.0, "screening": -1.76e-05, "electrons": "16 σ, 8 π", "spin": 0, "S²": 0.0, "highest_filled_level_eV": -3.97, "starts_tried": 8}, {"distance_Å": 3.25, "screening": -0.000161, "electrons": "16 σ, 8 π", "spin": 0, "S²": 0.0, "highest_filled_level_eV": -4.1, "starts_tried": 7}]}, "convergence_with_the_basis": [{"distance_Å": 0.2, "r²SCAN_eV": {"double_zeta": 3374.5, "triple_zeta": 3345.8, "quadruple_zeta": 3344.9}, "triple_over_quadruple_in_%": 0.0}, {"distance_Å": 0.6, "r²SCAN_eV": {"double_zeta": 268.1, "triple_zeta": 266.7, "quadruple_zeta": 266.7}, "triple_over_quadruple_in_%": 0.0}, {"distance_Å": 1.1, "r²SCAN_eV": {"double_zeta": 28.18, "triple_zeta": 28.01, "quadruple_zeta": 28.01}, "triple_over_quadruple_in_%": 0.0}, {"distance_Å": 2.0, "r²SCAN_eV": {"double_zeta": 3.078, "triple_zeta": 3.051, "quadruple_zeta": 3.048}, "triple_over_quadruple_in_%": 0.1}], "against_VASP": {"about": "How close VASP's PAW files can come. These are other runs than those above: r²SCAN without spin and with Fermi smearing of 0.3 eV, for the pair and its atoms, so that both codes treat spin and occupations alike. The values are free energies. VASP had its PBE-made files, a cubic box of 11 Å and the stated cutoff. Its error is against PySCF with all electrons, and includes those of its frozen cores, its overlapping spheres, its cutoff and its box, and that of PySCF's basis. The box's reached 3.5% in tests with Cs, at 3 eV. VASP's error is given as a percentage only where the all-electron repulsion is over 3 eV. A null is a run that didn't converge or finish, as VASP's may not where its spheres overlap far.", "values": [{"distance_Å": 0.6, "all_electrons_eV": 266.9, "VASP_eV": {"Mg at 400 eV": 40.47, "Mg_pv at 500 eV": 325.3, "Mg_sv_GW at 900 eV": 330.9}, "error_in_%": {"Mg at 400 eV": -84.8, "Mg_pv at 500 eV": 21.9, "Mg_sv_GW at 900 eV": 24.0}}, {"distance_Å": 0.7, "all_electrons_eV": 162.6, "VASP_eV": {"Mg at 400 eV": 32.63, "Mg_pv at 500 eV": 190.6, "Mg_sv_GW at 900 eV": 184.9}, "error_in_%": {"Mg at 400 eV": -79.9, "Mg_pv at 500 eV": 17.2, "Mg_sv_GW at 900 eV": 13.7}}, {"distance_Å": 0.8, "all_electrons_eV": 98.15, "VASP_eV": {"Mg at 400 eV": 27.77, "Mg_pv at 500 eV": 111.1, "Mg_sv_GW at 900 eV": 107.2}, "error_in_%": {"Mg at 400 eV": -71.7, "Mg_pv at 500 eV": 13.2, "Mg_sv_GW at 900 eV": 9.3}}, {"distance_Å": 0.9, "all_electrons_eV": 61.48, "VASP_eV": {"Mg at 400 eV": 24.06, "Mg_pv at 500 eV": 66.32, "Mg_sv_GW at 900 eV": 65.27}, "error_in_%": {"Mg at 400 eV": -60.9, "Mg_pv at 500 eV": 7.9, "Mg_sv_GW at 900 eV": 6.2}}, {"distance_Å": 1.0, "all_electrons_eV": 40.38, "VASP_eV": {"Mg at 400 eV": 20.81, "Mg_pv at 500 eV": 41.9, "Mg_sv_GW at 900 eV": 41.85}, "error_in_%": {"Mg at 400 eV": -48.5, "Mg_pv at 500 eV": 3.8, "Mg_sv_GW at 900 eV": 3.7}}, {"distance_Å": 1.1, "all_electrons_eV": 27.89, "VASP_eV": {"Mg at 400 eV": 17.87, "Mg_pv at 500 eV": 28.5, "Mg_sv_GW at 900 eV": 28.39}, "error_in_%": {"Mg at 400 eV": -35.9, "Mg_pv at 500 eV": 2.2, "Mg_sv_GW at 900 eV": 1.8}}, {"distance_Å": 1.2, "all_electrons_eV": 20.2, "VASP_eV": {"Mg at 400 eV": 15.21, "Mg_pv at 500 eV": 20.59, "Mg_sv_GW at 900 eV": 20.37}, "error_in_%": {"Mg at 400 eV": -24.7, "Mg_pv at 500 eV": 1.9, "Mg_sv_GW at 900 eV": 0.8}}, {"distance_Å": 1.3, "all_electrons_eV": 15.23, "VASP_eV": {"Mg at 400 eV": 12.82, "Mg_pv at 500 eV": 15.48, "Mg_sv_GW at 900 eV": 15.31}, "error_in_%": {"Mg at 400 eV": -15.8, "Mg_pv at 500 eV": 1.6, "Mg_sv_GW at 900 eV": 0.5}}, {"distance_Å": 1.4, "all_electrons_eV": 11.82, "VASP_eV": {"Mg at 400 eV": 10.71, "Mg_pv at 500 eV": 11.95, "Mg_sv_GW at 900 eV": 11.87}, "error_in_%": {"Mg at 400 eV": -9.4, "Mg_pv at 500 eV": 1.1, "Mg_sv_GW at 900 eV": 0.4}}, {"distance_Å": 1.5, "all_electrons_eV": 9.329, "VASP_eV": {"Mg at 400 eV": 8.846, "Mg_pv at 500 eV": 9.394, "Mg_sv_GW at 900 eV": 9.356}, "error_in_%": {"Mg at 400 eV": -5.2, "Mg_pv at 500 eV": 0.7, "Mg_sv_GW at 900 eV": 0.3}}, {"distance_Å": 1.6, "all_electrons_eV": 7.417, "VASP_eV": {"Mg at 400 eV": 7.224, "Mg_pv at 500 eV": 7.465, "Mg_sv_GW at 900 eV": 7.436}, "error_in_%": {"Mg at 400 eV": -2.6, "Mg_pv at 500 eV": 0.7, "Mg_sv_GW at 900 eV": 0.3}}, {"distance_Å": 1.8, "all_electrons_eV": 4.649, "VASP_eV": {"Mg at 400 eV": 4.636, "Mg_pv at 500 eV": 4.672, "Mg_sv_GW at 900 eV": 4.663}, "error_in_%": {"Mg at 400 eV": -0.3, "Mg_pv at 500 eV": 0.5, "Mg_sv_GW at 900 eV": 0.3}}]}, "run_times": ["a free atom's levels in PySCF, in r²SCAN and then Hartree–Fock, to choose its frozen core (1 atoms): 2 s on 16 vCPUs (AMD EPYC).", "all-electron runs of a free atom in PySCF: a search of its configurations in r²SCAN, and then LDA, PBE0, ωB97M-V, Hartree–Fock, MP2 and CCSD(T) (1 atoms): 51 s on 16 vCPUs (AMD EPYC).", "all-electron runs of the pair at each distance in PySCF: a search of its configurations in r²SCAN, and then LDA, PBE0, ωB97M-V, Hartree–Fock, MP2 and CCSD(T) (2 atoms): 1,176 s on 16 vCPUs (AMD EPYC).", "a search of the pair's configurations, in all-electron Hartree–Fock in PySCF (2 atoms): 72 s on 16 vCPUs (Intel Xeon).", "all-electron r²SCAN single points without spin in PySCF, of the pair and its atoms (2 atoms): 32 s on 16 vCPUs (AMD EPYC)."]}